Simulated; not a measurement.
{"material": "amorphous SiO₂/largely crystalline HfO₂ with an oxide layer of Tm", "family": "dipole layers between amorphous silica and largely crystalline hafnia", "design": {"dopant": "Tm", "codopant": null, "share": 50}, "added_cations_1e14_per_cm2": {"Tm": 7.26}, "method": "Learned potentials made this structure. NEP89 quenched the two films, and PET-MAD relaxed them, and then, with every mass set to 25 u, melted the middle of the stack at 5000 K, held it at 3200 K for 4.5 ps, cooled it to 1400 K in 9 ps and then to 100 K, and relaxed it. r²SCAN in our DFT code at 500 eV (PAW, Γ point, dipole correction) then relaxed it for up to 12 steps, towards 0.12 eV/Å. Atoms tagged 0 stayed where the potentials put them, and those tagged 2 moved as one body. The undoped stacks' and crystalline oxides' values were calculated beforehand in our DFT code, with the same PAW files. A threshold shift is the vacuum step of a blank, which is the same stack with a layer of HfO₂, less this stack's. The learned potential is poor for open 4f shells, so it melted Lu in place of Tm, and only the DFT relaxation tells the two apart. There Tm is trivalent, with its 4f electrons held in the core, so their levels are left out of the gap.", "check_against_measurements": "This method missed its check: for six elements, differences between mean shifts were 0.32 V off, where 0.25 was allowed and predicting no change gives 0.44. That supports a large change's direction, and not its size. The other quantities are unchecked. No measured shift was compared for Tm.", "limits": "There is no silicon channel, gate metal or fixed charge, and the layer was put at the interface by hand. The potentials have no explicit long-range electrostatics. PET-MAD's energies favour large dipoles more than r²SCAN's do, so it probably exaggerates differences between layers. The slab's free faces can set its gap. The melt's height is fixed by an assumed volume for each oxide, which the added thickness mostly repeats.", "note": "This is one small glass. Its step scatters from glass to glass by 0.6 to 1.2 V, depending on the layer, so only the mean of many is a prediction. A state's shares are as our DFT code divides it among the atoms, and another division would give other shares.", "caution": "Some of these results are doubtful; see the notes after them.", "zero_of_the_shifts": "The blank only adds HfO₂ to HfO₂, which should shift nothing, yet its vacuum step lies 0.26 ± 0.05 V from that of the stack with no layer, for an unknown cause. So the zero of these shifts is unsure by about that much, and those from the blank were mostly more negative than the measured ones.", "threshold_shift_of_all_cells_V": {"mean": -0.266, "standard_error": 0.083, "cells": 126, "mean_from_the_stack_with_no_layer": -0.01}, "r2SCAN": {"vacuum_step_hafnia_less_silica_eV": -1.848, "slab_gap_eV": 3.754, "highest_filled_state_shares": {"O": 0.95, "Si": 0.03, "Hf": 0.0, "Tm": 0.02}, "lowest_empty_state_shares": {"O": 0.39, "Si": 0.0, "Hf": 0.61, "Tm": 0.0}, "threshold_shift_V": 0.431, "largest_force_left_eV_per_angstrom": 0.072, "dopants": {"Tm": {"effective_coordination_number": 5.08, "oxygen_bond_angstrom": 2.21, "share_of_its_oxygens_on_Si": 0.64, "share_of_its_oxygens_on_Hf": 0.39}}, "Si_O_Si_bridges": 39, "oxygens_on_one_Si": 18, "O_O_bonds": 0}, "structure_from_the_learned_potentials": {"cell_angstrom": [10.5, 10.5, 29.0], "elements": "O O O O O O Si O O O O O Si Si O O Si O O Si O O Si Si O O O Si O Si Si O O O O O Si O O O Si O O Si Si Si O Si Si Si Si Si O O Si Si O O O O O Si O O Si O O O O O O O Hf O Hf Hf O Hf Hf Hf O Hf O O O O O O O Hf Hf O Hf Hf O O O O Hf O O O Hf O O O O Hf O O O O O Hf O O O Hf Hf Hf O Hf O O O Hf Hf O O O O O O O O O O Hf Hf O O O Hf O O Tm O O Tm Tm O O O O Tm O O Tm O Tm Tm Tm O O", "tags": "11011101000011110100001111110101011001101010001011111001111110011000000121112121222212212121211121221121211211122111211112222122112212222121112211111111111111111111", "positions_angstrom": [[8.649, 4.557, 10.62], [1.848, 9.927, 16.447], [5.738, 10.232, 6.238], [3.803, 5.23, 10.565], [1.788, 3.575, 11.654], [4.627, 1.505, 10.565], [6.43, 6.566, 7.466], [3.851, 9.313, 12.585], [1.25, 0.537, 7.351], [0.655, 1.933, 5.231], [3.642, 8.702, 6.676], [6.142, 5.999, 8.988], [3.84, 3.718, 16.543], [4.8, 6.414, 9.988], [10.063, 1.336, 9.041], [6.527, 9.156, 12.365], [0.728, 7.141, 7.867], [2.256, 1.877, 9.379], [9.621, 7.134, 5.321], [8.644, 1.46, 8.206], [10.139, 5.967, 7.625], [3.02, 0.403, 5.558], [3.109, 4.459, 11.876], [9.161, 5.36, 11.948], [5.046, 7.656, 14.035], [9.06, 2.064, 11.568], [0.068, 6.096, 11.557], [2.175, 5.3, 14.661], [0.461, 9.756, 5.126], [5.173, 8.368, 12.51], [0.999, 1.764, 8.388], [4.28, 3.443, 12.37], [2.16, 6.698, 7.215], [0.963, 7.332, 9.425], [6.682, 3.056, 11.405], [4.944, 6.432, 6.752], [1.363, 0.512, 5.735], [7.808, 2.482, 9.137], [6.885, 5.831, 14.964], [7.773, 0.113, 7.98], [3.512, 0.824, 9.587], [8.379, 9.39, 5.809], [9.964, 8.282, 14.376], [7.14, 9.61, 6.866], [4.124, 10.233, 6.616], [3.674, 7.267, 7.387], [5.839, 1.516, 13.145], [10.28, 2.947, 6.216], [0.442, 7.572, 10.934], [6.136, 7.233, 15.166], [2.448, 9.576, 11.811], [8.103, 3.031, 10.622], [2.467, 6.595, 15.576], [0.056, 8.493, 7.272], [9.87, 8.713, 5.819], [5.278, 2.29, 11.866], [9.204, 4.304, 13.194], [1.516, 0.189, 12.518], [2.781, 5.452, 13.158], [0.582, 5.002, 14.875], [1.735, 8.129, 11.746], [9.252, 5.818, 6.268], [8.962, 2.128, 6.754], [5.169, 7.246, 11.318], [7.43, 9.965, 15.47], [9.746, 4.379, 5.625], [3.961, 7.389, 8.982], [6.796, 8.162, 7.53], [7.65, 5.815, 6.674], [4.055, 0.388, 8.109], [0.745, 3.134, 7.531], [2.867, 10.036, 10.297], [5.229, 6.684, 22.344], [8.738, 4.16, 19.871], [5.314, 0.722, 17.813], [8.842, 5.592, 18.429], [5.228, 2.8, 23.818], [7.173, 8.284, 19.803], [3.478, 4.096, 23.448], [1.62, 0.313, 18.286], [1.729, 2.801, 23.82], [6.98, 9.347, 23.445], [10.479, 0.317, 22.059], [6.979, 2.846, 21.863], [1.793, 9.446, 19.801], [5.231, 8.052, 23.815], [5.228, 10.493, 23.87], [1.632, 1.662, 20.154], [3.477, 2.846, 21.863], [1.667, 5.543, 18.611], [3.479, 9.347, 23.445], [8.621, 10.28, 16.546], [6.976, 4.096, 23.447], [10.482, 2.966, 19.714], [5.272, 7.257, 20.076], [10.478, 1.684, 18.002], [3.479, 0.318, 22.056], [4.989, 4.336, 19.62], [8.727, 6.683, 22.345], [10.482, 8.097, 21.859], [6.722, 9.933, 18.756], [8.788, 1.669, 20.179], [10.479, 9.344, 23.446], [8.796, 9.454, 20.099], [3.48, 5.569, 22.058], [7.354, 8.342, 15.142], [5.227, 1.761, 20.118], [1.728, 6.682, 22.343], [7.08, 1.877, 18.151], [1.724, 4.223, 20.093], [8.182, 2.674, 15.391], [8.729, 8.052, 23.816], [8.728, 10.493, 23.874], [6.846, 3.144, 19.713], [4.043, 9.435, 18.254], [3.336, 6.816, 18.227], [10.48, 2.844, 21.865], [8.654, 0.352, 18.572], [10.493, 8.292, 19.735], [3.426, 2.913, 19.717], [6.002, 10.46, 16.061], [5.23, 1.433, 22.345], [3.48, 8.096, 21.861], [1.728, 5.242, 23.87], [5.228, 5.242, 23.872], [5.408, 6.015, 18.256], [1.729, 1.433, 22.347], [8.73, 2.802, 23.82], [7.239, 7.015, 18.261], [3.374, 1.419, 18.282], [8.725, 5.242, 23.874], [6.977, 5.569, 22.058], [10.36, 9.67, 18.26], [6.982, 8.097, 21.86], [1.728, 8.051, 23.814], [6.981, 0.321, 22.057], [1.73, 10.492, 23.873], [3.399, 8.223, 19.731], [10.478, 4.096, 23.449], [2.904, 3.952, 17.882], [1.739, 6.933, 20.212], [8.81, 6.926, 20.216], [8.731, 1.434, 22.348], [10.476, 5.569, 22.06], [8.213, 0.024, 14.122], [0.602, 2.085, 12.424], [0.106, 4.286, 18.087], [8.306, 6.583, 12.636], [10.157, 3.297, 15.924], [7.851, 2.037, 13.431], [4.851, 4.983, 16.599], [9.739, 8.615, 11.031], [0.054, 6.838, 18.272], [4.926, 2.511, 16.572], [10.487, 10.138, 15.218], [6.948, 4.58, 18.187], [2.843, 3.884, 15.288], [6.823, 4.0, 16.134], [5.339, 7.438, 16.572], [9.224, 6.244, 14.643], [8.517, 8.717, 12.676], [3.379, 8.272, 16.305], [0.118, 1.719, 14.492], [8.825, 5.083, 16.46]]}, "structure_after_r2SCAN": {"cell_angstrom": [10.5, 10.5, 29.0], "elements": "O O O O O O Si O O O O O Si Si O O Si O O Si O O Si Si O O O Si O Si Si O O O O O Si O O O Si O O Si Si Si O Si Si Si Si Si O O Si Si O O O O O Si O O Si O O O O O O O Hf O Hf Hf O Hf Hf Hf O Hf O O O O O O O Hf Hf O Hf Hf O O O O Hf O O O Hf O O O O Hf O O O O O Hf O O O Hf Hf Hf O Hf O O O Hf Hf O O O O O O O O O O Hf Hf O O O Hf O O Tm O O Tm Tm O O O O Tm O O Tm O Tm Tm Tm O O", "tags": "11011101000011110100001111110101011001101010001011111001111110011000000121112121222212212121211121221121211211122111211112222122112212222121112211111111111111111111", "positions_angstrom": [[8.63, 4.744, 10.374], [2.149, 10.101, 16.008], [5.738, 10.232, 6.238], [3.919, 5.164, 10.433], [1.863, 3.713, 11.532], [4.684, 1.572, 10.498], [6.43, 6.566, 7.466], [3.836, 9.308, 12.694], [1.25, 0.537, 7.351], [0.655, 1.933, 5.231], [3.642, 8.702, 6.676], [6.142, 5.999, 8.988], [4.14, 3.91, 16.231], [4.828, 6.422, 9.952], [10.064, 1.328, 9.041], [6.476, 9.292, 12.116], [0.728, 7.141, 7.867], [2.211, 1.824, 9.45], [9.621, 7.134, 5.321], [8.644, 1.46, 8.206], [10.139, 5.967, 7.625], [3.02, 0.403, 5.558], [3.224, 4.511, 11.772], [9.052, 5.514, 11.745], [5.202, 7.76, 13.953], [9.127, 2.295, 11.325], [0.031, 6.194, 11.56], [2.363, 5.437, 14.446], [0.461, 9.756, 5.126], [5.2, 8.435, 12.412], [0.999, 1.764, 8.388], [4.319, 3.448, 12.332], [2.16, 6.698, 7.215], [1.029, 7.284, 9.41], [6.685, 3.265, 11.232], [4.944, 6.432, 6.752], [1.363, 0.512, 5.735], [7.779, 2.55, 9.012], [7.171, 6.025, 14.78], [7.773, 0.113, 7.98], [3.557, 0.839, 9.59], [8.379, 9.39, 5.809], [10.131, 8.41, 13.967], [7.14, 9.61, 6.866], [4.124, 10.233, 6.616], [3.674, 7.267, 7.387], [6.061, 1.625, 12.99], [10.28, 2.947, 6.216], [0.493, 7.617, 10.885], [6.423, 7.409, 14.979], [2.482, 9.535, 11.832], [8.09, 3.218, 10.437], [2.655, 6.69, 15.43], [0.056, 8.493, 7.272], [9.87, 8.713, 5.819], [5.384, 2.382, 11.772], [9.056, 4.478, 13.007], [1.5, 0.094, 12.581], [2.989, 5.616, 12.962], [0.778, 5.121, 14.534], [1.81, 8.089, 11.707], [9.252, 5.818, 6.268], [8.962, 2.128, 6.754], [5.109, 7.258, 11.301], [7.738, 10.152, 15.156], [9.746, 4.379, 5.625], [3.961, 7.389, 8.982], [6.796, 8.162, 7.53], [7.65, 5.815, 6.674], [4.055, 0.388, 8.109], [0.745, 3.134, 7.531], [2.949, 10.069, 10.37], [5.586, 6.911, 21.978], [9.104, 4.359, 19.526], [5.629, 0.915, 17.467], [9.196, 5.789, 18.094], [5.585, 3.027, 23.452], [7.527, 8.49, 19.427], [3.835, 4.323, 23.082], [1.984, 0.48, 17.86], [2.086, 3.028, 23.454], [7.337, 9.574, 23.079], [10.836, 0.544, 21.693], [7.336, 3.073, 21.497], [2.145, 9.656, 19.419], [5.588, 8.279, 23.45], [5.585, 10.719, 23.504], [1.977, 1.87, 19.795], [3.834, 3.072, 21.497], [2.013, 5.765, 18.255], [3.836, 9.574, 23.079], [8.949, 10.41, 16.199], [7.333, 4.323, 23.082], [10.853, 3.171, 19.344], [5.627, 7.492, 19.721], [10.845, 1.906, 17.589], [3.836, 0.545, 21.69], [5.328, 4.522, 19.306], [9.084, 6.909, 21.98], [10.839, 8.324, 21.493], [7.037, 10.142, 18.409], [9.147, 1.872, 19.805], [10.836, 9.571, 23.081], [9.135, 9.666, 19.711], [3.837, 5.796, 21.692], [7.592, 8.537, 14.79], [5.573, 1.951, 19.775], [2.085, 6.909, 21.977], [7.404, 2.094, 17.795], [2.066, 4.449, 19.754], [8.463, 2.741, 15.233], [9.086, 8.278, 23.45], [9.085, 10.72, 23.509], [7.202, 3.333, 19.369], [4.299, 9.64, 17.818], [3.698, 6.981, 17.928], [10.837, 3.071, 21.5], [8.994, 0.555, 18.185], [10.844, 8.514, 19.37], [3.762, 3.118, 19.368], [6.309, 10.651, 15.727], [5.587, 1.66, 21.979], [3.837, 8.322, 21.495], [2.085, 5.469, 23.505], [5.585, 5.469, 23.506], [5.742, 6.214, 17.956], [2.086, 1.659, 21.981], [9.087, 3.029, 23.454], [7.61, 7.211, 17.906], [3.709, 1.621, 17.936], [9.082, 5.469, 23.508], [7.334, 5.795, 21.692], [10.716, 9.901, 17.922], [7.339, 8.324, 21.494], [2.085, 8.278, 23.448], [7.338, 0.547, 21.691], [2.087, 10.719, 23.507], [3.738, 8.431, 19.349], [10.835, 4.323, 23.083], [3.237, 4.14, 17.582], [2.083, 7.159, 19.859], [9.162, 7.141, 19.87], [9.088, 1.661, 21.982], [10.833, 5.796, 21.694], [8.452, 0.189, 13.771], [0.727, 2.094, 12.0], [0.466, 4.499, 17.744], [8.217, 6.766, 12.356], [10.441, 3.4, 15.652], [8.076, 2.262, 13.245], [5.145, 5.18, 16.282], [9.879, 8.756, 10.853], [0.395, 7.056, 17.924], [5.234, 2.711, 16.233], [10.861, 10.274, 14.622], [7.28, 4.796, 17.904], [3.051, 4.027, 15.044], [7.127, 4.147, 15.886], [5.659, 7.668, 16.38], [9.445, 6.387, 14.327], [8.514, 8.88, 12.402], [3.708, 8.452, 15.825], [0.24, 1.942, 14.038], [9.138, 5.202, 16.155]]}, "notes_on_the_results": {"known_limit": "Where our DFT code holds a lanthanide's 4f shell in the core, it uses pslibrary's PAW files with an added f projector. That projector was set by agreement with VASP, so a repeat in VASP isn't wholly independent. "}, "run_times": ["melt and quench of 2 cells with the learned potential PET-MAD, 64 runs (164 atoms): 2,026 to 4,630 s each on 4 vCPUs (AMD EPYC, Intel Xeon).", "r²SCAN relaxation in our DFT code, 127 runs (164 atoms): 117 to 1,345 s each on 16 vCPUs (AMD EPYC, Intel Xeon).", "HSE06 single point in our DFT code, 4 runs (164 atoms): 503 to 930 s each on 16 vCPUs (AMD EPYC, Intel Xeon)."]}